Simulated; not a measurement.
{"formula": "Ba2Bi2Se5", "space_group": "Ima2", "property": "electric field gradients and quadrupole couplings", "method": {"name": "r²SCAN+rVV10", "program": "dft", "known_error": "In our tests on 74 crystals, 83 quadrupole couplings of various elements lay typically 10% from the measured ones, and within 25% four times in five, though small ones can be far off."}, "notes": ["The gradients are for atoms at rest. Vzz is the tensor's principal value of largest size. A coupling is the size of eQVzz/h, for the isotope's tabulated quadrupole moment Q (Stone, IAEA, INDC(NDS)-0833, 2021, and for Bi arXiv:2503.19488). A site's number counts its element's sites in the structure's order. The gradients are calculated with harder PAW data than usual, which can change the gradients at elements other than Bi by about a tenth.", "Spin–orbit coupling is left out, which can move the gradients at and beside Bi. In our tests it moved some heavy elements' by next to nothing, and Bi's in Bi₂Se₃ by over half.", "The remaining notes are on the crystal's structure and ground state.", "The ground state's two gaps alone don't show whether spin–orbit coupling has inverted the bands.", "Without spin–orbit coupling, the gap in r²SCAN+rVV10 of a compound of Pb, Bi or Po can be far wider than the real one, as it is in PbTe and Bi₂Te₃.", "With spin–orbit coupling a gap in r²SCAN+rVV10 is usually too narrow, unless the bands are inverted, so it needn't be nearer the real one than the gap without."], "caution": "Some of these results are doubtful; see the notes after them.", "structure": {"cell": {"a": 19.391, "b": 8.002, "c": 8.027}, "sites": [["Ba", "8c", 0.1033, 0.0218, 0], ["Bi", "4a", 0, 0, 0.4725], ["Bi", "4b", 0.25, 0.538, 0.0653], ["Se", "4b", 0.25, 0.6537, 0.4416], ["Se", "8c", 0.0217, 0.7356, 0.2282], ["Se", "8c", 0.1444, 0.1016, 0.3911]], "relaxed_in": "r²SCAN+rVV10", "starting_structure": "a calculated one from the Alexandria database"}, "values": {"sites": {"Ba": {"Vzz_1e21_V_per_m2": -5.04, "asymmetry": 0.57, "isotope": "137Ba", "quadrupole_coupling_size_MHz": 28.8, "highest_NQR_line_MHz": 15.1}, "Bi1": {"Vzz_1e21_V_per_m2": 9.99, "asymmetry": 0.07, "Vzz_axis": "at 88° to its shortest bond (to Se)", "isotope": "209Bi", "quadrupole_coupling_size_MHz": 102, "highest_NQR_line_MHz": 17.0}, "Bi2": {"Vzz_1e21_V_per_m2": -16.3, "asymmetry": 0.1, "Vzz_axis": "at 32° to its shortest bond (to Se)", "isotope": "209Bi", "quadrupole_coupling_size_MHz": 167, "highest_NQR_line_MHz": 27.7}, "Se1": {"Vzz_1e21_V_per_m2": 30.8, "asymmetry": 0.05}, "Se2": {"Vzz_1e21_V_per_m2": 23.3, "asymmetry": 0.15}, "Se3": {"Vzz_1e21_V_per_m2": 21.2, "asymmetry": 0.95}}}, "ground_state": {"method": "r²SCAN+rVV10", "program": "dft", "energy_above_hull_meV_per_atom": 121, "magnetic_order": "none"}, "notes_on_the_results": {"notes": ["By Löwdin's projections, Bi1's p orbital along the axis of Vzz holds 0.76 electrons, and the two across it 0.76 each on average; Bi2's p orbital along the axis of Vzz holds 0.84 electrons, and the two across it 0.77 each on average. These counts move charge from anions to cations, so they compare only between sites with like neighbours, and to about 0.03 electron. In our tests an imbalance of under 0.2 electron followed the gradient poorly.", "Where the asymmetry is near 1, Vzz's sign and axis say little."]}, "run_times": {"this_property": ["r²SCAN+rVV10 single point with electric field gradients (18 atoms, 64 k-points, 800 eV cutoff): 88 s on 16 vCPUs (Intel Xeon).", "r²SCAN+rVV10 single point (18 atoms, 64 k-points): 36 s on 16 vCPUs (Intel Xeon).", "Together these used 33 vCPU-minutes."]}}